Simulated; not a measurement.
{"formula": "LaNdN2", "space_group": "R-3m", "property": "band gap", "method": {"name": "HSE06, without phonons or spin–orbit coupling", "program": "our DFT code", "known_error": "In our tests on six semiconductors with 4f electrons in the core, HSE06's gap was narrower than the measured one, mostly an edge of absorption, by 0.35 eV on average and by up to 0.6."}, "notes": ["Real 4f levels can lie within the gap, and absorb light below it.", "Coordinates of k are in the reciprocal axes of the conventional cell.", "The remaining notes are on the crystal's structure and ground state.", "Nd is calculated as trivalent, with its 4f electrons held in the core, so their moment and levels are left out. Its PAW file is pslibrary's, regenerated with an added f projector that was set by agreement with VASP."], "structure": {"cell": {"a": 3.696, "c": 18.141}, "sites": [["La", "3a", 0, 0, 0], ["Nd", "3b", 0, 0, 0.5], ["N", "6c", 0, 0, 0.2485]], "relaxed_in": "r²SCAN", "starting_structure": "a calculated one from the Materials Project"}, "values": {"band_gap_eV": 0.77, "gap_type": "direct", "valence_top_at": "zone-boundary point k = (0, 0.5, 1)", "conduction_bottom_at": "zone-boundary point k = (0, 0.5, 1)", "least_direct_gap_eV": 0.77}, "ground_state": {"method": "r²SCAN", "program": "our DFT code", "energy_above_hull_meV_per_atom": 10, "band_gap_eV": 0.32, "magnetic_order_without_4f_moments": "none"}, "run_times": {"this_property": ["Our DFT code, HSE06 single point (4 atoms, 256 k-points): 32 s on 16 vCPUs (Intel Xeon)."]}}